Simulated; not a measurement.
{"formula": "Sc2Te3", "space_group": "C2/m", "property": "dielectric response", "method": {"name": "r²SCAN perturbation theory for the field, and r²SCAN+rVV10 finite displacements for the vibrations, at 0 K", "program": "dft", "known_error": "In our tests against measurements, in r²SCAN, electronic permittivities over 5, in transition metals' compounds, were typically 16% too high (12 crystals), and static ones from 20 to 40 were 16% off (20, mostly measured at room temperature)."}, "notes": ["The indices and the reflectance, at normal incidence, hold well below the gap and above the vibrations, and the polarisability is by Clausius and Mossotti's relation. A single permittivity is a mean over directions, and the single index and the reflectance follow from the mean electronic permittivity. The principal indices are listed lowest first, and the birefringence is their spread.", "Tensors have x along a and y in the plane of a and b, and a Born tensor is that of the atom at its site's listed position, with a row for each direction of the field. An element's sites are numbered in the structure's order.", "The listed frequencies are harmonic, at Γ and transverse, with each degenerate set given once. Stability away from Γ wasn't calculated.", "The remaining notes are on the crystal's structure and ground state.", "With spin–orbit coupling a gap in r²SCAN+rVV10 is usually too narrow, so it needn't be nearer the real one than the gap without."], "caution": "Some of these results are doubtful; see the notes after them.", "values": {"static_permittivity": 24.6, "electronic_permittivity": 11.7, "ionic_permittivity": 12.9, "refractive_index": 3.42, "principal_refractive_indices": [3.326, 3.452, 3.471], "birefringence": 0.144, "reflectance_below_the_gap": 0.299, "electronic_polarisability_Å3_per_formula_unit": 27.6, "static_permittivity_tensor": [[24.9, 0, 0.5], [0, 23.8, 0], [0.5, 0, 24.9]], "electronic_permittivity_tensor": [[12.0, 0, 0.1], [0, 11.9, 0], [0.1, 0, 11.1]], "born_charges_e": [{"site": "Sc1", "mean": 3.78, "tensor": [[5.58, 0, -0.2], [0, 3.2, 0], [-0.29, 0, 2.57]]}, {"site": "Sc2", "mean": 4.99, "tensor": [[3.94, 0, 0.12], [0, 3.86, 0], [0.16, 0, 7.17]]}, {"site": "Sc3", "mean": 3.77, "tensor": [[3.81, 0, 0.09], [0, 4.97, 0], [0.23, 0, 2.53]]}, {"site": "Te1", "mean": -2.61, "tensor": [[-3.17, 0, 1.2], [0, -2.34, 0], [1.09, 0, -2.31]]}, {"site": "Te2", "mean": -2.77, "tensor": [[-2.7, 0.45, -0.62], [0.35, -3.08, 1.03], [-0.63, 1.01, -2.55]]}], "infrared_active_frequencies_cm-1": [69, 79, 83, 102, 104, 112, 157, 159, 170, 177, 180, 186, 223, 231, 262], "permittivity_that_each_adds": [0.26, 0.15, 0.57, 0.11, 0.48, 0.06, 3.73, 1.24, 2.5, 1.96, 1.04, 0.41, 0.22, 0.12, 0.05], "other_optical_frequencies_cm-1": [75, 79, 86, 96, 103, 115, 116, 132, 147, 180, 206, 219], "highest_polar_longitudinal_frequency_cm-1": 267}, "structure": {"cell": {"a": 7.126, "b": 12.337, "c": 7.16, "beta": 109.52}, "sites": [["Sc", "2a", 0, 0, 0], ["Sc", "2d", 0, 0.5, 0.5], ["Sc", "4g", 0, 0.3355, 0], ["Te", "4i", 0.2483, 0, 0.7453], ["Te", "8j", 0.2491, 0.3336, 0.7496]], "relaxed_in": "r²SCAN+rVV10", "starting_structure": "a calculated one from the Alexandria database"}, "ground_state": {"method": "r²SCAN+rVV10", "program": "dft", "energy_above_hull_meV_per_atom": 0, "magnetic_order": "none"}, "notes_on_the_results": {"notes": ["The least direct gap is only 1.06 eV in r²SCAN+rVV10, whose gaps are usually too narrow, so the electronic permittivity and the figures that grow with it may be too large. In our tests r²SCAN's ε∞ was 7% above measurement in GaAs, but 29% in Cu₂O, whose band edge has d states.", "Of the 12.9 that the ions add to the mean permittivity, 3.73 comes from the vibration at 157 cm⁻¹ (kinetic energy 76% Sc and 24% Te), 2.50 from that at 170 cm⁻¹ (87% Sc and 13% Te) and 1.96 from that at 177 cm⁻¹ (69% Sc and 31% Te). The lowest vibration that adds 0.1 or more is at 69 cm⁻¹ (83% Te and 17% Sc), and adds 0.26. The polar vibrations' mean frequency, weighted by what each adds and taken over inverse squares, is 144 cm⁻¹.", "The lowest optical vibration's kinetic energy is 83% Te and 17% Sc, and the highest one's 92% Sc.", "Spin–orbit coupling closes the gap in r²SCAN+rVV10, so these values, which leave it out, may be far off.", "With so narrow a gap the electronic permittivity can be far off.", "The structure's symmetry forbids piezoelectricity.", "The remaining notes are on the crystal's structure and ground state.", "In r²SCAN+rVV10, a gap as narrow as this crystal's is often half the real one, or less.", "Spin–orbit coupling takes the ground state's density of states at the Fermi level from 0.00 to 0.02 per eV per atom."]}, "run_times": {"this_property": ["r²SCAN+rVV10 finite-difference Γ-point phonons with their ground state (10 atoms, 84 k-points): 1.9 min on 16 vCPUs (AMD EPYC).", "r²SCAN DFPT permittivity and Born charges with their ground state (10 atoms, 84 k-points, 7×7×7 k-mesh for the density and further k-points of its own for the field's response): 3.3 min on 16 vCPUs (AMD EPYC).", "Together these used 84 vCPU-minutes."]}}